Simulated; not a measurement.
{"formula": "Mn2FeGe", "space_group": "F-43m", "property": "magnetocrystalline anisotropy and orbital moments", "method": {"name": "r²SCAN with spin–orbit coupling, in the projected form, by second variation, summed by tetrahedra", "program": "dft", "known_error": "On 20 ferromagnetic metals in our tests, given their measured structures and orders, it had the measured easy direction for 16 and the anisotropy constant within a factor of two for 10, but another order can reverse its sign. r²SCAN has no unique form for spins that can tilt. On 60 random magnets with small cells, in the DFT code but with smearing, older PAW data and coarser k-meshes, the spin–orbit part in its multicollinear form, which we trust less, differed from the projected form's by a median of 21%, and had the other sign for 6. In the projected form, second variation came within 10% of self-consistent runs for 56 of the 58 of those that had both."}, "notes": ["The anisotropy is for 0 K, and includes the dipolar energy. We haven't tested the orbital moments against measurements.", "The remaining notes are on the crystal's structure and ground state.", "r²SCAN puts the magnetic metals Cr, Fe and Co too low in energy beside many of their compounds, so one that has been made can seem unstable, most of all where that element is among its competing phases.", "r²SCAN can give a metal moments that are too large, or that the real one lacks, and can choose the wrong order.", "r²SCAN's large moments on Mn made several metals' volumes over 5% too large in our tests."], "caution": "The crystal's structure or ground state is in some doubt; see the notes after the results.", "structure": {"cell": {"a": 5.907}, "sites": [["Mn", "4a", 0, 0, 0], ["Mn", "4c", 0.25, 0.25, 0.25], ["Fe", "4b", 0.5, 0.5, 0.5], ["Ge", "4d", 0.75, 0.75, 0.75]], "relaxed_in": "r²SCAN", "starting_structure": "a calculated one from the Open Quantum Materials Database"}, "values": {"anisotropy_constant_MJ_per_m3": 1.19, "anisotropy_energy_meV_per_magnetic_atom": 0.13, "easy_axis": "[1 −1 1]", "direction_is_clear_of_the_k_point_error": true, "orbital_moments_μB": {"spins along [1 −1 1]": {"Mn1": 0.018, "Mn2": 0.013, "Fe": 0.053, "Ge": -0.002}, "spins along [110]": {"Mn1": 0.016, "Mn2": 0.012, "Fe": 0.051, "Ge": 0.001}}}, "ground_state": {"method": "r²SCAN", "program": "dft", "energy_above_hull_meV_per_atom": 88, "magnetic_order": "antiferromagnetic"}, "notes_on_the_results": {"notes": ["In the calculated order, spins are opposed in 1/4 of the Fe–Mn2 pairs at 2.56 Å and in 3/4 of the Mn1–Mn2 pairs at 2.56 Å. An element's sites are numbered as they come in the structure. The real crystal's pattern can be another.", "Spin–orbit coupling is added to the collinear state by second variation. In r²SCAN the spin moments within atomic spheres are Mn1 ±3.24, Mn2 ±3.26, Fe ±2.33 μB. The magnetic atoms are taken to be those of Mn1, Mn2 and Fe.", "The easy axis is [1 −1 1]. Spins at right angles to it, along [110], cost 0.127 meV per magnetic atom more, so K = 1.19 MJ/m³, to within about 0.04 from the k-points and how they are summed. The order has less symmetry than the crystal, and this is for the domain whose spins are reversed by the shortest step along [101] and kept by that along [011].", "In meV per magnetic atom, the energy along [110] less that along [1 −1 1] is made of +0.145 from spin–orbit coupling in second variation with smearing, +0.009 from removing the smearing and −0.026 from the dipolar fields between the atoms (without a sample's shape). Half the change in each element's spin–orbit energy is Mn +0.071, Fe +0.081, Ge −0.011. That splits what two elements cause together equally between them, and would add up to the first part if second order were exact.", "Orbital moments are means over a site's atoms, projected on orthogonalised (Löwdin) atomic orbitals, in second variation, and positive where parallel to the atom's spin.", "The dipolar part is summed over the spin density of the run without spin–orbit coupling. It leaves out each atom's field on itself, taking an atom to be all the points that lie nearest to it.", "In its projected form, r²SCAN sees the spin density only along the direction that is being tested, so a tilt of the spins away from that direction has no exchange field.", "The finest k-mesh has 3,136 points. The directions' energies are summed on it by tetrahedra, which have no smearing but converge more slowly with the k-mesh. The density, the spin and orbital moments and the elements' shares have a Gaussian smearing of 0.1 eV. The PAW data and the cutoff, of 561 eV, are the defaults of the DFT code.", "The remaining notes are on the crystal's structure and ground state.", "Another structure of this formula, one built by analogy with a form of Co₂FeGe, in space group Fm-3m, lies 25 meV per atom below the crystal.", "In its magnetic order, a distortion strains the crystal by up to 1.7% and shifts atoms by up to 0.03 Å, which is averaged out in the structure that is given."]}, "run_times": {"this_property": ["r²SCAN single point (8 atoms, 392 k-points, spin-polarised): 26 s on 4 vCPUs (Intel Xeon).", "NumPy and SciPy, dipolar sum over the spin density: 4 s on 4 vCPUs (Intel Xeon).", "r²SCAN single point with force-theorem magnetic anisotropy, continued from the converged state, 2 runs (8 atoms, 392 k-points, spin-polarised): 72 s and 3.9 min (3,136-point k-mesh for the non-self-consistent bands) on 4 vCPUs (Intel Xeon).", "Together these used 22 vCPU-minutes."]}}